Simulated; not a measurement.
{"formula": "EuMn2O3", "space_group": "P-3m1", "property": "band gap", "method": {"name": "HSE06, without phonons or spin–orbit coupling", "program": "our DFT code", "known_error": "In our tests on three rock-salt chalcogenides of divalent europium, HSE06's gap was 1 to 1.5 eV narrower than the measured one, and we have no test on its other compounds."}, "notes": ["Whether the gap is direct is judged in the zone of the magnetic cell, which is twice as large as the crystal's primitive cell and folds its bands.", "With divalent europium this gap depends on the code: VASP's is usually about 0.3 eV narrower than our DFT code's.", "HSE06 can hold up moments and open a false gap in a compound that is really a metal, as many with one d electron or a mixed valence are.", "HSE06 with spin–orbit coupling isn't set up here for magnets.", "The remaining notes are on the crystal's structure and ground state.", "r²SCAN can make the volume of a compound of divalent Eu 5% too small.", "r²SCAN+U can choose the wrong magnetic order, or give one to a crystal that really has none."], "caution": "The crystal's structure or ground state is in some doubt; see the notes after the results.", "structure": {"cell": {"a": 3.3, "c": 7.956}, "sites": [["Eu", "1a", 0, 0, 0], ["Mn", "2d", "1/3", "2/3", 0.3469], ["O", "1b", 0, 0, 0.5], ["O", "2d", "1/3", "2/3", 0.807]], "relaxed_in": "r²SCAN+U (U = 1.7 eV on Mn)", "starting_structure": "a calculated one from the Open Quantum Materials Database"}, "values": {"band_gap_eV": 0.99, "gap_type": "direct", "least_direct_gap_eV": 0.99, "band_gap_with_spin_orbit_eV": null, "sizes_of_the_largest_moments_within_atomic_spheres_μB": {"Eu": 6.69, "Mn": 4.3, "O": 0.13}}, "ground_state": {"method": "r²SCAN+U", "program": "our DFT code", "energy_above_hull_meV_per_atom": 100, "band_gap_eV": 0.0, "magnetic_order": "antiferromagnetic"}, "notes_on_the_results": {"notes": ["The structure was relaxed as a metal's, since r²SCAN+U leaves it no gap.", "The remaining notes are on the crystal's structure and ground state.", "Another structure of this formula, one built by analogy in space group Immm, lies 33 meV per atom below the crystal.", "The lowest calculated mixture of competing phases rests on the fitted energy of Mn, with which that metal's compounds are usually off by 0.1 eV for each of its atoms, and seldom by over 0.3. Alloys and other metal-rich compounds of Mn are left out in r²SCAN+U, and one of them might lower the mixture.", "r²SCAN puts europium's filled 4f states too high, which often closes a gap. In that functional the crystal's electrons nearly fill whole bands, so the real one may well be a semiconductor."]}, "run_times": {"this_property": ["Our DFT code, HSE06 single point with band energies, 2 runs (12 atoms, 144 k-points, spin-polarised): 29 s (bands at 7 k-points) and 82 s (bands at 6 k-points) on 16 vCPUs.", "Our DFT code, PBEsol+U single point (12 atoms, 25 k-points, spin-polarised): 9 s on 4 vCPUs (Intel Xeon).", "Our DFT code, HSE06 single point (12 atoms, 144 k-points, spin-polarised): 25 s on 16 vCPUs (Intel Xeon).", "Together these used 37 vCPU-minutes."]}}